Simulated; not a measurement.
{"material": "amorphous Ga₀.₇Ti₀.₃O₁.₆₅ on InGaAs₂", "family": "amorphous insulators on silicon, germanium and other cubic channels", "design": {"channel": "InGaAs2", "host": "Ga", "guest": "Ti", "share": 0.3, "nitrogen": 0}, "what": "one periodic stack of amorphous Ga₀.₇Ti₀.₃O₁.₆₅ and InGaAs₂(001), with two interfaces", "formula": "Ga66In24Ti18As40O111", "method": "A stack is periodic, with two abrupt interfaces on InGaAs₂(001), and has no native oxide, interlayer, hydrogen or fixed charge. Both of the channel's faces end in Ga and In. The insulator has just enough extra anions to take the electrons of the faces' cut bonds. The channel is an unstrained, ordered cell of eight atoms, and not a random alloy. The insulator was melted and quenched between the faces by the learned potential PET-MAD, with every mass set to 25 u, under restraints that keep the channel whole, its back bonds free of anions, the anions apart and the film unpolarised. Then r²SCAN relaxed it for up to about eight steps at one k-point, with the channel's inner planes held, and lined up the two sides by the potentials at their atoms. The insulator's edges are medians over 6 cells of the glass alone, which PET-MAD quenched and r²SCAN relaxed. They are from PBE0 with 1/ε∞ of exact exchange, in one snapshot of PET-MAD's zero-point and 300 K vibrations. The channel's edges are HSE06's at r²SCAN's lattice, with the valence edge raised as spin–orbit coupling raises r²SCAN's. The code is our DFT code, but for the channel's lattice and spin–orbit shift and the glass's ε∞, which are VASP's.", "check_against_measurements": {"summary": "This method failed its check, against internal photoemission from one group on 12 channels and photoemission from seven groups on silicon. Between channels, a change in the insulator's conduction edge over the channel's valence edge was 0.68 eV off (root mean square), where 0.5 was allowed and predicting no change gives 0.70. A change of insulator was 0.69 eV off for electrons, against 0.64, and 0.87 for holes, against 0.92. Without silica, both were about twice as far off as predicting no change. Against internal photoemission, the conduction edges of insulators other than silica lay 0.5 eV too low on silicon, on average, and 0.5 eV too high on germanium. Barriers for holes were 0.7 eV too high on average, and Al₂O₃'s and HfO₂'s on silicon 0.9 to 2.3 eV too high. Nine of the alloy channels weren't compared, SiGe among them. The channel's gap, which the barrier for electrons subtracts, is unchecked, as are the density, the permittivity and the bonds.", "properties": {}}, "caveats": ["The potential feels no long-range field, and it sets where the ions near the interface end up, and so the interface's dipole. Melting eight pairs again in r²SCAN moved their mean barriers by up to 0.7 eV, and the standard errors leave that out.", "A stack has a gap if r²SCAN gives it over 0.3 eV at its one k-point. The others are averaged in, and the mean is unsound if they are the majority.", "By our own rule, a cell is partly crystallised if its cations' strongest Bragg peak is over half a perfect crystal's. Glassy ones have 0.15 to 0.4 of it, and some lie between.", "The hybrid's gaps of these glasses can miss those of real films by about 2 eV either way. Silica's is 9.9 eV against a measured 8.9 (Afanas'ev and Stesmans, 2000)."], "this_stack": {"electron_barrier_ev": 1.204, "hole_barrier_ev": 3.5, "r2scan_gap_at_one_k_point_ev": 1.079}, "mean_of_all_stacks": {"electron_barrier_ev": 1.625, "hole_barrier_ev": 3.078, "percent_with_a_gap": 100.0}, "partly_crystallised": false, "strongest_bragg_peak_of_the_cations": 0.219, "mean_atom_of_the_channel_faces": {"bonds_to_insulator_anions": 2.375, "bonds_to_insulator_cations": 0.5, "bonds_along_the_face": 0.0, "share_with_under_four_bonds": 0.062}, "largest_force_left_ev_angstrom": 0.094, "quench_ps": 15.3, "structure_from_learned_potential": {"lattice_angstrom": [[11.782, 0.0, 0.0], [0.0, 11.782, 0.0], [0.0, 0.0, 32.203]], "sites_fractional": [["Ga", 0.0042, 0.0209, 0.4553], ["In", 0.2385, 0.2391, 0.4638], ["Ga", 0.9964, 0.4907, 0.4532], ["In", 0.2769, 0.7907, 0.453], ["Ga", 0.4975, 0.9937, 0.4535], ["In", 0.7644, 0.2746, 0.4557], ["Ga", 0.4687, 0.4754, 0.4573], ["In", 0.7814, 0.7658, 0.4722], ["As", 0.1178, 0.3665, 0.4119], ["As", 0.3783, 0.1272, 0.4127], ["As", 0.1144, 0.8836, 0.4109], ["As", 0.3832, 0.6276, 0.413], ["As", 0.6086, 0.3788, 0.4124], ["As", 0.8819, 0.1348, 0.4087], ["As", 0.6243, 0.8614, 0.4161], ["As", 0.8894, 0.6379, 0.4137], ["Ga", 0.0009, 0.2521, 0.3642], ["In", 0.2519, 0.0039, 0.3653], ["Ga", 0.0029, 0.7521, 0.366], ["In", 0.2485, 0.5003, 0.3665], ["Ga", 0.497, 0.2475, 0.3669], ["In", 0.745, 0.996, 0.3678], ["Ga", 0.5066, 0.7499, 0.3671], ["In", 0.7533, 0.5079, 0.3681], ["As", 0.1151, 0.125, 0.3201], ["As", 0.385, 0.375, 0.3201], ["As", 0.1151, 0.625, 0.3201], ["As", 0.385, 0.875, 0.3201], ["As", 0.6151, 0.125, 0.3201], ["As", 0.885, 0.375, 0.3201], ["As", 0.6151, 0.625, 0.3201], ["As", 0.885, 0.875, 0.3201], ["Ga", 0.0, 0.0, 0.2744], ["In", 0.25, 0.25, 0.2744], ["Ga", 0.0, 0.5, 0.2744], ["In", 0.25, 0.75, 0.2744], ["Ga", 0.5, 0.0, 0.2744], ["In", 0.75, 0.25, 0.2744], ["Ga", 0.5, 0.5, 0.2744], ["In", 0.75, 0.75, 0.2744], ["As", 0.1151, 0.375, 0.2287], ["As", 0.385, 0.125, 0.2287], ["As", 0.1151, 0.875, 0.2287], ["As", 0.385, 0.625, 0.2287], ["As", 0.6151, 0.375, 0.2287], ["As", 0.885, 0.125, 0.2287], ["As", 0.6151, 0.875, 0.2287], ["As", 0.885, 0.625, 0.2287], ["Ga", 0.0, 0.25, 0.1829], ["In", 0.25, 0.0, 0.1829], ["Ga", 0.0, 0.75, 0.1829], ["In", 0.25, 0.5, 0.1829], ["Ga", 0.5, 0.25, 0.1829], ["In", 0.75, 0.0, 0.1829], ["Ga", 0.5, 0.75, 0.1829], ["In", 0.75, 0.5, 0.1829], ["As", 0.1151, 0.125, 0.1372], ["As", 0.385, 0.375, 0.1372], ["As", 0.1151, 0.625, 0.1372], ["As", 0.385, 0.875, 0.1372], ["As", 0.6151, 0.125, 0.1372], ["As", 0.885, 0.375, 0.1372], ["As", 0.6151, 0.625, 0.1372], ["As", 0.885, 0.875, 0.1372], ["Ga", 0.9987, 0.0018, 0.0896], ["In", 0.2483, 0.2531, 0.0889], ["Ga", 0.0004, 0.5011, 0.0918], ["In", 0.2458, 0.7569, 0.0901], ["Ga", 0.5021, 0.9983, 0.0915], ["In", 0.7493, 0.2496, 0.0911], ["Ga", 0.4979, 0.501, 0.0913], ["In", 0.7484, 0.753, 0.0898], ["As", 0.1112, 0.3837, 0.0437], ["As", 0.386, 0.1208, 0.0469], ["As", 0.117, 0.886, 0.0426], ["As", 0.3907, 0.6339, 0.0463], ["As", 0.6077, 0.3708, 0.0439], ["As", 0.8877, 0.1339, 0.0442], ["As", 0.6241, 0.8895, 0.0442], ["As", 0.8911, 0.6302, 0.0439], ["Ga", 0.9995, 0.2577, 0.9942], ["In", 0.2547, 0.0117, 0.9941], ["Ga", 0.0141, 0.7544, 0.9968], ["In", 0.23, 0.5384, 0.0048], ["Ga", 0.5045, 0.2278, 0.9984], ["In", 0.7437, 0.0356, 0.9943], ["Ga", 0.4865, 0.7818, 0.0027], ["In", 0.7774, 0.4691, 0.0088], ["O", 0.884, 0.8365, 0.6558], ["O", 0.4759, 0.8574, 0.8297], ["O", 0.5223, 0.7647, 0.5465], ["Ga", 0.163, 0.6263, 0.5342], ["Ga", 0.6616, 0.5042, 0.7027], ["O", 0.1146, 0.9371, 0.638], ["O", 0.7087, 0.6497, 0.6733], ["Ga", 0.5755, 0.6165, 0.5398], ["O", 0.8582, 0.6011, 0.8203], ["O", 0.2858, 0.0002, 0.6786], ["Ga", 0.0932, 0.3977, 0.5469], ["Ga", 0.5471, 0.7394, 0.8053], ["Ga", 0.3275, 0.5586, 0.7819], ["O", 0.2506, 0.275, 0.8966], ["Ga", 0.7454, 0.5489, 0.6094], ["Ga", 0.2562, 0.4276, 0.6179], ["O", 0.1306, 0.6683, 0.9733], ["O", 0.4035, 0.721, 0.687], ["Ga", 0.5007, 0.5258, 0.856], ["O", 0.3929, 0.9033, 0.4853], ["O", 0.0937, 0.2217, 0.8179], ["Ga", 0.9086, 0.7024, 0.5688], ["O", 0.4598, 0.4432, 0.8994], ["O", 0.9112, 0.815, 0.7892], ["Ga", 0.1421, 0.9593, 0.6951], ["O", 0.7738, 0.477, 0.899], ["O", 0.4753, 0.9788, 0.9055], ["O", 0.5597, 0.7984, 0.6248], ["O", 0.6213, 0.361, 0.7295], ["O", 0.8803, 0.9521, 0.8729], ["O", 0.8132, 0.9974, 0.7385], ["O", 0.1291, 0.6215, 0.8675], ["O", 0.2473, 0.5756, 0.6435], ["O", 0.3542, 0.9227, 0.7522], ["Ga", 0.7106, 0.2878, 0.656], ["Ga", 0.3643, 0.4248, 0.534], ["Ti", 0.8643, 0.9671, 0.5303], ["Ga", 0.4222, 0.8381, 0.9269], ["Ga", 0.3313, 0.7737, 0.7357], ["O", 0.3335, 0.3951, 0.6689], ["O", 0.8674, 0.0901, 0.9456], ["Ti", 0.8904, 0.0974, 0.706], ["Ti", 0.3427, 0.3766, 0.9243], ["O", 0.8952, 0.6606, 0.5139], ["Ga", 0.345, 0.9145, 0.8109], ["O", 0.3921, 0.381, 0.5897], ["O", 0.8973, 0.66, 0.7277], ["O", 0.9759, 0.5329, 0.9331], ["Ti", 0.4649, 0.1737, 0.6187], ["Ti", 0.8812, 0.1097, 0.8933], ["O", 0.5578, 0.0356, 0.739], ["O", 0.9462, 0.0576, 0.5774], ["O", 0.7087, 0.2825, 0.5178], ["O", 0.5544, 0.2982, 0.6408], ["Ga", 0.4139, 0.0353, 0.7103], ["Ga", 0.3413, 0.3179, 0.7239], ["Ti", 0.8267, 0.8602, 0.9176], ["O", 0.7136, 0.1728, 0.6932], ["O", 0.8808, 0.0562, 0.6512], ["O", 0.1998, 0.4688, 0.8051], ["O", 0.3675, 0.3636, 0.4818], ["O", 0.5013, 0.0506, 0.6547], ["Ga", 0.4816, 0.266, 0.8244], ["Ga", 0.507, 0.4401, 0.6251], ["O", 0.226, 0.8006, 0.8119], ["O", 0.0476, 0.6809, 0.6709], ["O", 0.735, 0.4417, 0.656], ["O", 0.2605, 0.7369, 0.5165], ["O", 0.365, 0.594, 0.8376], ["O", 0.6792, 0.775, 0.7744], ["O", 0.4335, 0.6843, 0.7688], ["O", 0.044, 0.3034, 0.9395], ["O", 0.8879, 0.2678, 0.8822], ["Ga", 0.1165, 0.5843, 0.9239], ["Ti", 0.3466, 0.5586, 0.6887], ["O", 0.2795, 0.0373, 0.8394], ["O", 0.588, 0.101, 0.4767], ["Ga", 0.0775, 0.6228, 0.7235], ["O", 0.316, 0.1556, 0.6176], ["O", 0.5902, 0.5321, 0.5905], ["O", 0.7913, 0.3478, 0.809], ["O", 0.2424, 0.4942, 0.9404], ["Ti", 0.9235, 0.2964, 0.826], ["O", 0.4676, 0.5294, 0.5133], ["O", 0.3727, 0.88, 0.9816], ["Ti", 0.2459, 0.0116, 0.6098], ["O", 0.9742, 0.2891, 0.5492], ["O", 0.188, 0.2941, 0.7388], ["Ga", 0.7092, 0.1246, 0.8235], ["Ga", 0.8, 0.088, 0.6022], ["O", 0.077, 0.5142, 0.5047], ["Ga", 0.3813, 0.8344, 0.5376], ["O", 0.0495, 0.9641, 0.8084], ["Ga", 0.1228, 0.076, 0.8373], ["O", 0.5441, 0.4131, 0.8186], ["O", 0.7389, 0.6911, 0.5792], ["O", 0.2977, 0.7977, 0.8981], ["O", 0.177, 0.2755, 0.5269], ["Ga", 0.6741, 0.9327, 0.7529], ["O", 0.0703, 0.6651, 0.5775], ["O", 0.2412, 0.5004, 0.5555], ["O", 0.8657, 0.4218, 0.4763], ["O", 0.2447, 0.6316, 0.7319], ["O", 0.0995, 0.4278, 0.6078], ["Ti", 0.0781, 0.8183, 0.7842], ["O", 0.3987, 0.3096, 0.9693], ["O", 0.9114, 0.9008, 0.4797], ["O", 0.7304, 0.8702, 0.5237], ["Ga", 0.6687, 0.4083, 0.7824], ["Ti", 0.5623, 0.7235, 0.6718], ["O", 0.5199, 0.7359, 0.9502], ["O", 0.9278, 0.2561, 0.714], ["O", 0.7756, 0.2425, 0.6066], ["O", 0.8983, 0.6063, 0.6215], ["Ti", 0.0641, 0.1465, 0.5346], ["O", 0.3365, 0.9135, 0.5832], ["O", 0.1221, 0.1459, 0.9831], ["O", 0.8606, 0.3524, 0.9733], ["O", 0.751, 0.0759, 0.5469], ["Ga", 0.7615, 0.6029, 0.8673], ["O", 0.8735, 0.1338, 0.8197], ["Ga", 0.6084, 0.9421, 0.6524], ["O", 0.6108, 0.6309, 0.8438], ["Ti", 0.8786, 0.6982, 0.6705], ["O", 0.0603, 0.4767, 0.7025], ["Ga", 0.607, 0.0559, 0.9166], ["O", 0.7102, 0.1208, 0.8808], ["O", 0.994, 0.4312, 0.8592], ["O", 0.2677, 0.074, 0.9316], ["O", 0.7861, 0.7358, 0.8928], ["O", 0.4341, 0.1971, 0.7147], ["O", 0.6757, 0.6076, 0.4956], ["O", 0.5129, 0.5431, 0.6722], ["O", 0.924, 0.8252, 0.9589], ["Ti", 0.9034, 0.4068, 0.9183], ["Ga", 0.6253, 0.1471, 0.5271], ["Ga", 0.8054, 0.5319, 0.5109], ["O", 0.0669, 0.6536, 0.7817], ["Ga", 0.9672, 0.9394, 0.6198], ["O", 0.5214, 0.1494, 0.5692], ["O", 0.1398, 0.8358, 0.7329], ["O", 0.056, 0.0993, 0.889], ["Ga", 0.8218, 0.3103, 0.5568], ["Ga", 0.659, 0.8278, 0.5729], ["O", 0.7006, 0.9373, 0.9394], ["Ti", 0.053, 0.5251, 0.8218], ["Ga", 0.5932, 0.1947, 0.7316], ["O", 0.9977, 0.4044, 0.7824], ["Ti", 0.8127, 0.6808, 0.7748], ["O", 0.7033, 0.9546, 0.6091], ["O", 0.1316, 0.0985, 0.4816], ["Ti", 0.143, 0.1855, 0.9266], ["O", 0.8062, 0.4655, 0.5634], ["O", 0.7147, 0.9739, 0.8088], ["O", 0.3789, 0.4664, 0.7392], ["O", 0.924, 0.8567, 0.5714], ["Ti", 0.0382, 0.3493, 0.7305], ["O", 0.6079, 0.2088, 0.7927], ["O", 0.4724, 0.1872, 0.8722], ["O", 0.1591, 0.0628, 0.5683], ["O", 0.6043, 0.1366, 0.9679], ["Ga", 0.2081, 0.3098, 0.7986], ["Ga", 0.8778, 0.9605, 0.812], ["O", 0.356, 0.2754, 0.7915], ["Ga", 0.079, 0.5823, 0.6273], ["O", 0.936, 0.0971, 0.5032], ["Ga", 0.2634, 0.704, 0.8577], ["Ga", 0.3653, 0.0834, 0.8876], ["O", 0.0332, 0.0499, 0.7154], ["O", 0.7053, 0.549, 0.7564], ["O", 0.615, 0.8535, 0.6999]]}, "structure_after_r2scan": {"lattice_angstrom": [[11.782, 0.0, 0.0], [0.0, 11.782, 0.0], [0.0, 0.0, 32.203]], "sites_fractional": [["Ga", 0.0063, 0.0121, 0.4548], ["In", 0.2407, 0.2278, 0.4636], ["Ga", 0.0007, 0.481, 0.4544], ["In", 0.2778, 0.7803, 0.4544], ["Ga", 0.4985, 0.9829, 0.4536], ["In", 0.7651, 0.2673, 0.4557], ["Ga", 0.4664, 0.465, 0.4565], ["In", 0.7855, 0.7518, 0.4713], ["As", 0.1192, 0.358, 0.4124], ["As", 0.3817, 0.1193, 0.4129], ["As", 0.1172, 0.875, 0.4115], ["As", 0.3841, 0.6209, 0.4133], ["As", 0.6094, 0.3716, 0.4126], ["As", 0.883, 0.1287, 0.4093], ["As", 0.6256, 0.852, 0.4165], ["As", 0.8946, 0.6284, 0.4136], ["Ga", 0.9985, 0.249, 0.3642], ["In", 0.2502, 0.0008, 0.3654], ["Ga", 0.0021, 0.7496, 0.3656], ["In", 0.2459, 0.4969, 0.3669], ["Ga", 0.4958, 0.244, 0.3666], ["In", 0.7423, 0.9925, 0.3683], ["Ga", 0.5047, 0.7476, 0.3668], ["In", 0.751, 0.5043, 0.3684], ["As", 0.1151, 0.125, 0.3201], ["As", 0.385, 0.375, 0.3201], ["As", 0.1151, 0.625, 0.3201], ["As", 0.385, 0.875, 0.3201], ["As", 0.6151, 0.125, 0.3201], ["As", 0.885, 0.375, 0.3201], ["As", 0.6151, 0.625, 0.3201], ["As", 0.885, 0.875, 0.3201], ["Ga", 0.0, 0.0, 0.2744], ["In", 0.25, 0.25, 0.2744], ["Ga", 0.0, 0.5, 0.2744], ["In", 0.25, 0.75, 0.2744], ["Ga", 0.5, 0.0, 0.2744], ["In", 0.75, 0.25, 0.2744], ["Ga", 0.5, 0.5, 0.2744], ["In", 0.75, 0.75, 0.2744], ["As", 0.1151, 0.375, 0.2287], ["As", 0.385, 0.125, 0.2287], ["As", 0.1151, 0.875, 0.2287], ["As", 0.385, 0.625, 0.2287], ["As", 0.6151, 0.375, 0.2287], ["As", 0.885, 0.125, 0.2287], ["As", 0.6151, 0.875, 0.2287], ["As", 0.885, 0.625, 0.2287], ["Ga", 0.0, 0.25, 0.1829], ["In", 0.25, 0.0, 0.1829], ["Ga", 0.0, 0.75, 0.1829], ["In", 0.25, 0.5, 0.1829], ["Ga", 0.5, 0.25, 0.1829], ["In", 0.75, 0.0, 0.1829], ["Ga", 0.5, 0.75, 0.1829], ["In", 0.75, 0.5, 0.1829], ["As", 0.1151, 0.125, 0.1372], ["As", 0.385, 0.375, 0.1372], ["As", 0.1151, 0.625, 0.1372], ["As", 0.385, 0.875, 0.1372], ["As", 0.6151, 0.125, 0.1372], ["As", 0.885, 0.375, 0.1372], ["As", 0.6151, 0.625, 0.1372], ["As", 0.885, 0.875, 0.1372], ["Ga", 0.9981, 0.0015, 0.0901], ["In", 0.2474, 0.2537, 0.0894], ["Ga", 0.9992, 0.5012, 0.0917], ["In", 0.2458, 0.7561, 0.0904], ["Ga", 0.5013, 0.9982, 0.0918], ["In", 0.7482, 0.2509, 0.091], ["Ga", 0.4982, 0.4999, 0.0914], ["In", 0.7477, 0.7529, 0.0901], ["As", 0.1097, 0.3822, 0.0436], ["As", 0.3814, 0.1173, 0.0474], ["As", 0.1139, 0.8829, 0.0427], ["As", 0.3899, 0.632, 0.0462], ["As", 0.6044, 0.3692, 0.043], ["As", 0.8867, 0.1322, 0.0445], ["As", 0.6207, 0.8866, 0.0443], ["As", 0.888, 0.6281, 0.0439], ["Ga", 0.9987, 0.2553, 0.9948], ["In", 0.2509, 0.0074, 0.9944], ["Ga", 0.0105, 0.7491, 0.9976], ["In", 0.229, 0.5373, 0.005], ["Ga", 0.501, 0.2226, 0.9993], ["In", 0.7409, 0.031, 0.9958], ["Ga", 0.4832, 0.7791, 0.0025], ["In", 0.7735, 0.4686, 0.0079], ["O", 0.8882, 0.8209, 0.6531], ["O", 0.4712, 0.8449, 0.8305], ["O", 0.5285, 0.7487, 0.5471], ["Ga", 0.1676, 0.6117, 0.5361], ["Ga", 0.664, 0.4871, 0.7026], ["O", 0.1171, 0.9255, 0.6387], ["O", 0.7126, 0.6305, 0.6723], ["Ga", 0.5761, 0.5998, 0.5389], ["O", 0.8557, 0.5875, 0.8216], ["O", 0.2876, 0.9824, 0.6797], ["Ga", 0.0961, 0.3826, 0.5482], ["Ga", 0.5489, 0.7289, 0.8081], ["Ga", 0.3273, 0.5446, 0.7827], ["O", 0.2459, 0.2691, 0.8967], ["Ga", 0.7539, 0.534, 0.6106], ["Ga", 0.2611, 0.4148, 0.618], ["O", 0.1247, 0.6617, 0.9729], ["O", 0.4144, 0.7039, 0.6878], ["Ga", 0.497, 0.5138, 0.8567], ["O", 0.3963, 0.8899, 0.4861], ["O", 0.0878, 0.2099, 0.8173], ["Ga", 0.9175, 0.6902, 0.5688], ["O", 0.4565, 0.4343, 0.9005], ["O", 0.9056, 0.8015, 0.7932], ["Ga", 0.1418, 0.947, 0.696], ["O", 0.7668, 0.4637, 0.8992], ["O", 0.4705, 0.9723, 0.9054], ["O", 0.5666, 0.783, 0.625], ["O", 0.6195, 0.347, 0.7301], ["O", 0.875, 0.9433, 0.8744], ["O", 0.8177, 0.9831, 0.7385], ["O", 0.1239, 0.6084, 0.8673], ["O", 0.2514, 0.5619, 0.6446], ["O", 0.353, 0.9053, 0.7531], ["Ga", 0.7136, 0.2696, 0.6564], ["Ga", 0.3664, 0.4095, 0.5341], ["Ti", 0.8697, 0.9512, 0.53], ["Ga", 0.4161, 0.832, 0.927], ["Ga", 0.3521, 0.7566, 0.737], ["O", 0.3301, 0.3795, 0.6701], ["O", 0.8636, 0.0851, 0.9465], ["Ti", 0.8928, 0.0857, 0.706], ["Ti", 0.3376, 0.3693, 0.9251], ["O", 0.9018, 0.6474, 0.5141], ["Ga", 0.3386, 0.9003, 0.8123], ["O", 0.3977, 0.3668, 0.59], ["O", 0.8914, 0.6569, 0.7282], ["O", 0.9669, 0.5282, 0.9311], ["Ti", 0.469, 0.1552, 0.6191], ["Ti", 0.8758, 0.1017, 0.8943], ["O", 0.5583, 0.0192, 0.7387], ["O", 0.9505, 0.0454, 0.5782], ["O", 0.7124, 0.2686, 0.5187], ["O", 0.5578, 0.2807, 0.6403], ["Ga", 0.4149, 0.0204, 0.7104], ["Ga", 0.338, 0.3023, 0.7246], ["Ti", 0.8209, 0.851, 0.9188], ["O", 0.7129, 0.157, 0.6943], ["O", 0.8816, 0.041, 0.6518], ["O", 0.1959, 0.4569, 0.8043], ["O", 0.3676, 0.3522, 0.4813], ["O", 0.5042, 0.0325, 0.655], ["Ga", 0.475, 0.2553, 0.823], ["Ga", 0.5169, 0.4234, 0.6234], ["O", 0.2207, 0.7877, 0.8126], ["O", 0.0533, 0.6725, 0.6718], ["O", 0.7355, 0.4234, 0.6559], ["O", 0.2645, 0.7227, 0.518], ["O", 0.3601, 0.5814, 0.8384], ["O", 0.6784, 0.7633, 0.776], ["O", 0.4427, 0.6656, 0.7708], ["O", 0.0391, 0.2981, 0.9392], ["O", 0.8813, 0.2588, 0.882], ["Ga", 0.11, 0.5744, 0.9245], ["Ti", 0.3505, 0.5415, 0.6887], ["O", 0.2743, 0.0262, 0.8393], ["O", 0.5883, 0.0902, 0.477], ["Ga", 0.0859, 0.6173, 0.7241], ["O", 0.3199, 0.1379, 0.6176], ["O", 0.5986, 0.5191, 0.5898], ["O", 0.7851, 0.3373, 0.809], ["O", 0.2368, 0.4866, 0.9408], ["Ti", 0.9177, 0.2851, 0.8258], ["O", 0.4675, 0.5161, 0.5129], ["O", 0.3679, 0.8757, 0.9813], ["Ti", 0.2498, 0.9949, 0.6098], ["O", 0.9777, 0.274, 0.5496], ["O", 0.1818, 0.2847, 0.7379], ["Ga", 0.7028, 0.1129, 0.8246], ["Ga", 0.8039, 0.0729, 0.6017], ["O", 0.0825, 0.4997, 0.5062], ["Ga", 0.3867, 0.8192, 0.5383], ["O", 0.0431, 0.9541, 0.8096], ["Ga", 0.1179, 0.0657, 0.8379], ["O", 0.5353, 0.4035, 0.8174], ["O", 0.7563, 0.68, 0.5832], ["O", 0.2936, 0.788, 0.8977], ["O", 0.1821, 0.2615, 0.5285], ["Ga", 0.6774, 0.9196, 0.7527], ["O", 0.0727, 0.6457, 0.5797], ["O", 0.2473, 0.4871, 0.5574], ["O", 0.8694, 0.411, 0.4766], ["O", 0.2508, 0.6257, 0.7328], ["O", 0.1042, 0.4105, 0.609], ["Ti", 0.0716, 0.8064, 0.786], ["O", 0.3921, 0.3005, 0.9697], ["O", 0.9112, 0.8906, 0.4781], ["O", 0.738, 0.8514, 0.5244], ["Ga", 0.6635, 0.3995, 0.7828], ["Ti", 0.5707, 0.7071, 0.6715], ["O", 0.5165, 0.7323, 0.9499], ["O", 0.9236, 0.248, 0.7117], ["O", 0.7781, 0.2265, 0.6067], ["O", 0.9069, 0.5807, 0.6261], ["Ti", 0.0689, 0.132, 0.5354], ["O", 0.3436, 0.8971, 0.5845], ["O", 0.1199, 0.143, 0.9828], ["O", 0.8573, 0.3485, 0.9737], ["O", 0.756, 0.0597, 0.5461], ["Ga", 0.7593, 0.5916, 0.8689], ["O", 0.8669, 0.124, 0.8199], ["Ga", 0.615, 0.9274, 0.6526], ["O", 0.6087, 0.6178, 0.845], ["Ti", 0.8841, 0.6849, 0.6712], ["O", 0.0596, 0.4712, 0.7022], ["Ga", 0.6027, 0.0466, 0.9184], ["O", 0.704, 0.1105, 0.8815], ["O", 0.9911, 0.4172, 0.8586], ["O", 0.2618, 0.0664, 0.9308], ["O", 0.7809, 0.7262, 0.8936], ["O", 0.4332, 0.182, 0.7147], ["O", 0.6819, 0.5949, 0.4973], ["O", 0.5148, 0.5242, 0.6707], ["O", 0.9198, 0.8203, 0.9596], ["Ti", 0.8985, 0.3969, 0.9187], ["Ga", 0.63, 0.1323, 0.5273], ["Ga", 0.8117, 0.5196, 0.5121], ["O", 0.062, 0.6404, 0.7812], ["Ga", 0.9719, 0.9265, 0.6194], ["O", 0.5279, 0.1305, 0.5701], ["O", 0.1177, 0.8281, 0.7342], ["O", 0.0505, 0.0926, 0.8891], ["Ga", 0.8257, 0.2963, 0.5575], ["Ga", 0.6669, 0.8096, 0.5735], ["O", 0.6971, 0.93, 0.9408], ["Ti", 0.0497, 0.5133, 0.8223], ["Ga", 0.5916, 0.1806, 0.732], ["O", 0.9935, 0.3918, 0.7816], ["Ti", 0.8113, 0.6701, 0.7764], ["O", 0.7073, 0.9404, 0.6087], ["O", 0.1344, 0.0891, 0.4815], ["Ti", 0.1385, 0.1797, 0.9266], ["O", 0.8133, 0.4514, 0.5643], ["O", 0.7125, 0.9635, 0.8086], ["O", 0.3756, 0.4527, 0.7394], ["O", 0.9372, 0.844, 0.5698], ["Ti", 0.0331, 0.3414, 0.7293], ["O", 0.6015, 0.1946, 0.7927], ["O", 0.4643, 0.1811, 0.8712], ["O", 0.1648, 0.0434, 0.5676], ["O", 0.6, 0.13, 0.9687], ["Ga", 0.201, 0.2983, 0.7974], ["Ga", 0.8741, 0.9496, 0.8141], ["O", 0.3493, 0.2619, 0.7897], ["Ga", 0.0767, 0.5624, 0.6303], ["O", 0.9422, 0.0821, 0.5042], ["Ga", 0.2583, 0.6912, 0.8584], ["Ga", 0.3605, 0.076, 0.8874], ["O", 0.0384, 0.0476, 0.7144], ["O", 0.7042, 0.5365, 0.756], ["O", 0.6256, 0.8372, 0.6996]]}, "definitions": "The barrier for holes is the channel's valence edge less the insulator's, and that for electrons is the insulator's conduction edge less the channel's. By our own rule, the glass's valence edge passes over one filled level for every 20 anions, which in oxides usually puts it 0.2 to 0.7 eV under the highest, and with nitrogen can put it further. Its conduction edge passes over up to as many empty levels that are spread over fewer than ten atoms.", "run_times": ["r²SCAN and HSE06 on the channel's crystal in our DFT code (8 atoms): 279 s on 16 vCPUs (AMD EPYC).", "melt, quench and vibrations of the glass with PET-MAD, 6 runs (114 atoms): 1,312 to 3,942 s each on 4 vCPUs (AMD EPYC, Intel Xeon).", "r²SCAN relaxation of the glass in our DFT code, 6 runs (114 atoms): 257 to 960 s each on 16 vCPUs (AMD EPYC, Intel Xeon).", "levels of the glass in our DFT code, once with HSE06 and twice with dielectric-dependent PBE0, 6 runs (114 atoms): 387 to 901 s each on 16 vCPUs (AMD EPYC, Intel Xeon).", "melt and quench of the insulator on the channel with PET-MAD, 10 runs (259 atoms): 632 to 3,123 s each on 16 vCPUs (AMD EPYC, Intel Xeon).", "r²SCAN relaxation of the stack in our DFT code, 10 runs (259 atoms): 286 to 473 s each on 16 vCPUs (AMD EPYC, Intel Xeon)."]}